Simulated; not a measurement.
{"formula": "Mg2TeSe", "space_group": "I-42d", "property": "spin–orbit splittings at the band edges", "method": {"name": "r²SCAN with spin–orbit coupling", "program": "dft", "known_error": "In our tests on 11 semiconductors with no atom heavier than tellurium, r²SCAN's split-off energies were typically 5% under the measured ones (in Carrier and Wei, arXiv:cond-mat/0403409), while its gaps are usually too narrow, and its spin splittings have had only one test against measurement (Sakano et al., arXiv:1205.3005)."}, "notes": ["The bands, and so the gap, were made self-consistent with spin–orbit coupling, with no atom moved.", "The remaining notes are on the crystal's structure and ground state.", "The gap in r²SCAN+rVV10 is typically 20 to 30% too narrow, by our tests.", "With spin–orbit coupling a gap in r²SCAN+rVV10 is usually too narrow, so it needn't be nearer the real one than the gap without."], "structure": {"cell": {"a": 6.191, "c": 12.314}, "sites": [["Mg", "8d", 0.2774, 0.25, 0.125], ["Te", "4a", 0, 0, 0], ["Se", "4b", 0, 0, 0.5]], "relaxed_in": "r²SCAN+rVV10", "starting_structure": "a calculated one from the Alexandria database"}, "values": {"r²SCAN_gap_without_the_coupling_eV": 3.05, "r²SCAN_gap_with_the_coupling_eV": 2.89, "valence_top_at": "Γ", "conduction_bottom_at": "Γ", "valence_split_off_energy_eV": 0.65, "valence_spin_splitting_meV": 0, "valence_spin_splitting_coefficient_α_eV_Å": "under 0.05", "conduction_spin_splitting_meV": 0, "conduction_spin_splitting_coefficient_α_eV_Å": "under 0.05"}, "ground_state": {"method": "r²SCAN+rVV10", "program": "dft", "energy_above_hull_meV_per_atom": 23, "magnetic_order": "none"}, "notes_on_the_results": {"notes": ["Without the coupling, the valence edge at Γ has three levels within 138 meV. With it, the second pair of levels there lies 105 meV lower than the first, and the third 707 meV lower. That fits one threefold level which the crystal field has split, with a split-off energy of 646 meV, though the levels' orbitals weren't examined.", "Without the coupling, the conduction edge isn't a threefold level that lies clear of the other bands, so it gets no split-off energy.", "Spins at the valence edge: the band's two branches lie within 1 meV of each other. Near Γ they have no splitting that is linear in k, or one with a coefficient under 0.05 eV Å.", "Spins at the conduction edge: the band's two branches lie within 1 meV of each other. Near Γ they have no splitting that is linear in k, or one with a coefficient under 0.05 eV Å.", "The remaining notes are on the crystal's structure and ground state.", "An estimate puts this formula's other structure higher. It rests on a stored DFT result in the DFT code's r²SCAN, shifted by a fit to the scale of the DFT code's r²SCAN+rVV10. Only the shift depends on a structure that a learned potential relaxed."]}, "run_times": {"this_property": ["r²SCAN single point, 2 runs (8 atoms): 4 s (36 k-points) and 7 s (144 k-points) on 4 vCPUs (AMD EPYC).", "r²SCAN single point with band energies, 2 runs (8 atoms, 36 k-points): 9 s (bands at 9 k-points) and 15 s (bands at 49 k-points) on 4 vCPUs (AMD EPYC).", "r²SCAN+SOC single point with band energies (8 atoms, 36 k-points, with a search for the band edges): 50 s on 16 vCPUs (AMD EPYC).", "Together these used 16 vCPU-minutes."]}}